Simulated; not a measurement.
{"formula": "CaCuAg", "space_group": "P-6m2", "property": "orbital make-up of the electronic states", "method": {"name": "r²SCAN, with Löwdin's projections of the states", "program": "our DFT code", "known_error": "In our tests on 61 crystals, our DFT code and VASP agreed within 0.05 eV on a centre and 1 point on a share nine times in ten, but another choice of orbitals often changes a share by 10 to 60% of itself, and typically moves a centre by 0.1 eV, or by 0.3 for an early metal's d and 0.7 for a metal's p."}, "notes": ["Our DFT code projects the states on free atoms' orbitals, made orthogonal by Löwdin's method, and our own script averages over energy, so counts and shares are approximate.", "A shell's centre is the mean energy of the middle 80% of its filled states, over all its element's atoms, and its marks are the means around their 10% and 90% points. Its count includes its share of the bonds, so a formally empty shell has one too.", "Energies are from the Fermi level, and states are counted down to −12 eV. A shell may have gaps between its marks, so its centre is a mean and needn't be a level. Weight in a distant band can pull a mark far out, and the centre too.", "Densities of states are of both spins, and are converged to about 5%, except beside narrow peaks and in dips. Those at the Fermi level are averaged over about 0.1 eV, so beside a steep edge they take in its tail.", "The empty d shell of Ca is projected on for the shares, and not for the counts.", "The d shell of Ca is wide enough to take in part of the neighbours' states, so its weight at the Fermi level can be too high."], "caution": "Some of these results are doubtful; see the notes after them.", "structure": {"cell": {"a": 4.441, "c": 3.76}, "sites": [["Ca", "1a", 0, 0, 0], ["Cu", "1d", "1/3", "2/3", 0.5], ["Ag", "1f", "2/3", "1/3", 0.5]], "relaxed_in": "r²SCAN", "starting_structure": "a calculated one from the Alexandria database"}, "values": {"filled_shells": {"Cu 3d": {"electrons_per_atom": 9.9, "centre_eV": -2.68, "lower_mark_eV": -3.5, "upper_mark_eV": -2.3}, "Ag 4d": {"electrons_per_atom": 9.9, "centre_eV": -5.28, "lower_mark_eV": -5.7, "upper_mark_eV": -4.3}}, "states_at_the_fermi_level_per_eV_per_atom": 0.37, "mean_states_per_eV_per_atom_in_ranges_from_the_fermi_level": {"−1.5 to 0 eV": 0.31, "−0.3 to 0 eV": 0.32, "0 to 0.3 eV": 0.44, "0 to 1.5 eV": 0.57}, "shares_at_the_fermi_level_percent": {"Ca 3d": 30, "Cu 3d": 5, "Ag 4d": 3, "the rest": 62}, "states_at_the_fermi_level_per_eV_per_atom_of_its_element": {"Ca 3d": 0.34, "Cu 3d": 0.055, "Ag 4d": 0.032}}, "ground_state": {"method": "r²SCAN", "program": "our DFT code", "energy_above_hull_meV_per_atom": 88, "magnetic_order": "none"}, "notes_on_the_results": {"notes": ["Within 1.5 eV of the Fermi level the density of states, per eV and atom and averaged over about 0.1 eV, is highest (0.66) at +1.20 eV. Within 1.5 eV of the Fermi level it is lowest (0.27) at −0.30 eV.", "The rest of the states lies in shells that aren't named, such as most elements' outer s, or in no orbital, as between the atoms. At the Fermi level it is so large that the named shells are a poor description. Most metals' empty p shells aren't projected on, so their neighbours' counts and shares take in part of that weight."]}, "run_times": {"this_property": ["Our DFT code, r²SCAN single point with density of states, 2 runs (3 atoms, 810 k-points, 5,202-point k-mesh for the density of states): 37 to 56 s each on 4 vCPUs (Intel Xeon).", "Of these, the runs added for the analysis of the shells (methods run: r²SCAN) used 2.5 vCPU-minutes.", "Of these, the runs added for the analysis of the Fermi level (methods run: r²SCAN) used 3.7 vCPU-minutes.", "A calculation may also rest on runs that weren't added for it."]}}